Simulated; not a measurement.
{"formula": "Ca3RhO6", "space_group": "R-3", "property": "refractive index and optical absorption", "method": {"name": "r²SCAN by independent particles, moved to HSE06's gap, without excitons, local fields, phonons or spin–orbit coupling", "program": "dft", "known_error": "We have no test on magnets, and in our tests on 54 other crystals with direct gaps over 1.2 eV, it missed the refractive index measured below the gap by 3% on average."}, "notes": ["In a magnet one shift for all transitions is crude, and those within an ion's own shell, which colour many such crystals, are missing.", "The onsets share the error of HSE06's gap. In our one test on a magnet of a 4d or 5d metal HSE06's gap was about 2 eV wider than the measured one, and in 44 magnetic insulators of 3d metals it missed by 0.7 eV on average.", "Coordinates of k are in the reciprocal axes of the conventional cell.", "The remaining notes are on the crystal's structure and ground state.", "r²SCAN can choose the wrong magnetic order, or give one to a crystal that really has none."], "caution": "The crystal's structure or ground state is in some doubt; see the notes after the results.", "values": {"refractive_index_at_long_wavelengths": 2.54, "electronic_permittivity": 6.44, "refractive_index_at_589_nm": 3.29, "refractive_index_at_589_nm_by_polarisation": {"across c": 3.36, "along c": 3.15}, "birefringence_at_long_wavelengths": 0.098, "birefringence_at_589_nm": 0.209, "abbe_number": null, "onset_of_direct_absorption_at_1_per_μm_eV": 1.73, "onset_above_band_gap_eV": 0.13, "onset_of_direct_absorption_at_10_per_μm_eV": 1.89, "direct_absorption_at_589_nm_per_μm": 24, "efficiency_of_an_ideal_solar_cell_0.5_μm_thick_by_direct_absorption_percent": 25.8}, "structure": {"cell": {"a": 9.345, "c": 10.866}, "sites": [["Ca", "18f", 0.0431, 0.2699, 0.2023], ["Rh", "3a", 0, 0, 0], ["Rh", "3b", 0, 0, 0.5], ["O", "18f", 0.0265, 0.1857, 0.4029], ["O", "18f", 0.0275, 0.1793, 0.896]], "relaxed_in": "r²SCAN", "starting_structure": "a calculated one from the Alexandria database"}, "ground_state": {"method": "r²SCAN", "program": "dft", "energy_above_hull_meV_per_atom": 35, "magnetic_order": "ferrimagnetic"}, "notes_on_the_results": {"notes": ["Every transition is moved up by 0.83 eV, which makes the least direct gap 1.70 eV, as in HSE06. The band gap in HSE06 is 1.60 eV, and without a phonon or the flip of a spin nothing is absorbed between the two.", "The transition across r²SCAN's least direct gap, at a point near k = (0.87, −0.67, 0.06), is forbidden or nearly so: its Kane energy 2|p|²/m is under 0.01 eV. No transition at that point up to 3.0 eV higher has a mean Kane energy of 1 eV.", "The polarisations' onsets lie close together: their spread, from where one reaches 1 per μm to where all do, is 0.03 eV.", "Up to 9 eV, the mean ε₂, smoothed, has peaks of 11 at 2.5 eV, 2.5 at 4.3 eV, 6.0 at 5.6 eV and 7.4 at 7.3 eV.", "Light of 589 nm lies above the direct gap, so the index there is the real part of a complex one, which we haven't tested and which can change fast with the wavelength. The mean index doesn't rise from 656 nm to 486, where it is 3.68 and 2.81, so it has no Abbe number.", "Sunlight (AM1.5G) offers 25.5 mA/cm² above the band gap of 1.60 eV, of which a film 500 nm thick on a mirror, with no reflection at its front, absorbs 21.6 by direct transitions. With only the radiative loss of a perfect absorber with that gap, a film's efficiency would be 25.8%.", "The remaining notes are on the crystal's structure and ground state.", "Without a U, the gap in r²SCAN of a compound with moments on an open d shell can be several times too narrow.", "The ground state leaves out spin–orbit coupling, which is strong on Rh, and can change or remove the moments, and with them the order and any gap."]}, "run_times": {"this_property": ["HSE06 single point with band energies (20 atoms, 32 k-points, bands at 1 k-point, spin-polarised): 50 s on 16 vCPUs (AMD EPYC).", "r²SCAN single point with independent-particle optics, 2 runs (20 atoms, 128 k-points, spin-polarised): 28 s (1 k-point for the optics, 66 empty bands) and 11 min (100 empty bands) on 16 vCPUs (AMD EPYC).", "Together these used 3.3 vCPU-hours."]}}